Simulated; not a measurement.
{"material": "amorphous Si₃₀Ge₁₉S₃₇Te₁₄", "nominal_atomic_percent": {"Ge": 19.0, "S": 37.0, "Si": 30.0, "Te": 14.0}, "how_its_cells_were_made": "A learned potential (a NEP) cooled 6 melts of about 100 atoms (starting temperature 1200 K) at 0.7 K/ps, under 0.3 GPa, and another, PET-MAD, annealed them. VASP, in r²SCAN+rVV10 without spin, then relaxed each glass's atoms and volume at 0 K. The melts were cooled under a load, which was chosen to bring six trial glasses near their measured densities. So fast a quench leaves more disorder than a real glass has, and the composition may really crystallise or unmix.", "cells": 6, "density": {"method": "The volume that VASP's r²SCAN+rVV10 gave after the learned potential's quench.", "known_error": "It was about 4% under the measured density in 32 chalcogenide glasses and films.", "g_per_cm3": 3.2}, "thermal_conductivity": {"method": "Calculated by the harmonic theory of Allen and Feldman, in r²SCAN+rVV10 without spin, by our plane-wave PAW DFT code. That relaxed each cell's atoms again at its volume, to 0.003 eV/Å, and found its force constants by perturbation theory, at 300 eV and Γ. They were interpolated to 4×4×4 wavevectors, with the long-ranged forces of the Born charges. Those forces are left out in cells 1 and 6, and the levels there are smeared by 0.05 eV. A mode's diffusivity sums its couplings to the others by the heat flux, and we gave that sum's delta function a Gaussian's standard deviation of 0.61 to 0.66 meV, which is four spacings of the lower half of the modes. The modes have Bose–Einstein statistics, and the structure is frozen at every temperature. Anharmonicity, the long free paths of sound waves, any electrons' heat and a film's interfaces are left out.", "known_error": "It usually reads low, and it failed its check on changes. For about 35 chalcogenide glasses and films at room temperature, it gave a median of about 0.75 of the measured value, and 0.6 to 1.15 for eight in ten. Most bulk selenides read about 0.7, as did Ge₂Sb₂Te₅, the best-measured film, while one laboratory's films and two Te-rich glasses mostly read high. It followed the changes among bulk Ge–Ga–Se glasses, but among like tellurides it did worse than assuming none. Other temperatures are unchecked, and many such glasses soften or crystallise below 600 K.", "numerical_tests": "In tests on about ten chalcogenide cells, another k-point moved the value at 300 K by up to 4%, and the recommended 500 eV by about 1% at most. Leaving out the Born charges' forces lowered it by 2 to 6%. VASP's force constants, with our own sum, gave 7% more in one cell. Twice the atoms moved GeSe₂'s by −1 ± 3%.", "cautions": ["Some of these results are doubtful; see the notes after them."], "at_300_k_w_per_m_k": 0.2, "its_standard_error_over_the_cells": 0.005, "by_cell_at_300_k_w_per_m_k": {"1": 0.206, "2": 0.212, "3": 0.217, "4": 0.192, "5": 0.19, "6": 0.186}, "thermal_diffusivity_at_300_k_mm2_per_s": 0.15, "by_temperature_w_per_m_k": {"100 K": 0.162, "150 K": 0.182, "200 K": 0.191, "250 K": 0.197, "300 K": 0.2, "400 K": 0.204, "500 K": 0.206, "600 K": 0.208}, "notes_on_the_results": {"cautions": ["In cell 5, some interpolated modes away from Γ are imaginary, and are left out.", "Cell 6: Its response to a field was very uneven, or off by over 10% by the program's estimate, so it was run again without the field."]}}, "minimum_thermal_conductivity": {"method": "Cahill and Pohl's formula, for comparison, with the speeds of sound from Voigt's averages of VASP's r²SCAN+rVV10 elastic constants. For those a learned potential proposed how the ions follow a strain.", "known_error": "It reads high. For about 35 chalcogenides, the value at 300 K was a median 1.3 times the measured one, and 1.1 to 2.1 for eight in ten. Such cells' Young's moduli average about 14% under the measured ones, so the speeds are probably a little low.", "longitudinal_and_transverse_speeds_km_per_s": [3.23, 1.84], "at_300_k_w_per_m_k": 0.41, "at_high_temperature_w_per_m_k": 0.43}, "thermodynamics": {"method": "Our harmonic sums over the same r²SCAN+rVV10 modes of our DFT code, at constant volume.", "known_error": "They weren't checked against measurements. They leave out anharmonicity, expansion, the glass transition and the configurational entropy.", "heat_capacity_j_per_g_k": {"100 K": 0.243, "150 K": 0.316, "200 K": 0.364, "250 K": 0.395, "300 K": 0.416, "400 K": 0.441, "500 K": 0.454, "600 K": 0.462}, "vibrational_entropy_at_300_k_j_per_k_and_mole_of_atoms": 30.4, "zero_point_energy_mev_per_atom": 44.7}, "vibrations": {"method": "Our sums over the same harmonic r²SCAN+rVV10 modes and Allen–Feldman diffusivities of our DFT code, with the cells pooled. A participation ratio is 1 where all atoms share a mode's energy equally.", "known_error": "They weren't checked against measurements. In four cells of various glasses, VASP's wavenumbers agreed within about 5 cm⁻¹ (root mean square). So small a cell describes the lowest band poorly, and overstates a localised mode's participation ratio.", "columns": ["per cent of the modes", "their mean diffusivity in mm²/s", "per cent of the conductivity at 300 K", "their mean participation ratio at Γ", "per cent of the infrared intensity at Γ, by the Born charges of cells 2, 3, 4 and 5"], "by_wavenumber_per_cm": {"0 to 50": [7.7, 0.442, 25.8, 0.23, 0.3], "50 to 100": [16.7, 0.257, 32.5, 0.35, 1.8], "100 to 150": [14.7, 0.175, 19.2, 0.36, 3.1], "150 to 200": [13.1, 0.115, 10.9, 0.32, 3.9], "200 to 250": [9.2, 0.066, 4.3, 0.24, 3.1], "250 to 300": [5.0, 0.041, 1.4, 0.15, 3.9], "300 to 350": [5.3, 0.035, 1.2, 0.1, 7.2], "350 to 400": [5.8, 0.03, 1.0, 0.09, 8.2], "400 to 450": [6.5, 0.025, 0.9, 0.1, 15.9], "450 to 500": [6.1, 0.051, 1.5, 0.13, 28.1], "500 to 550": [5.8, 0.04, 1.1, 0.12, 15.0], "550 to 600": [3.9, 0.017, 0.3, 0.08, 9.1], "600 to 650": [0.3, 0.005, 0.0, 0.04, 0.5]}}, "dielectric_response": {"method": "Perturbation theory in r²SCAN+rVV10 by our DFT code, on one shifted k-point, with the ions' part from the harmonic modes at Γ. One soft mode can dominate that part in a cell, so these are medians over cells 2, 3, 4 and 5.", "known_error": "These weren't checked against measurements, and defect levels in a quenched cell's gap can inflate them. In 99 chalcogenide cells the electronic constant was a median 6% above that of a method in VASP, and the static one 9%. In cells 3, 4 and 5, the program warned that the k-points may be too few for this response.", "electronic_dielectric_constant": 7.46, "static_dielectric_constant": 10.5, "mean_born_charges_e": {"Ge": 1.05, "S": -1.65, "Si": 1.8, "Te": -1.01}}, "run_times": ["r²SCAN+rVV10 relaxation, perturbation theory and Allen–Feldman sums in our DFT code, 2 runs (100 atoms): 470 to 533 s each on 16 vCPUs (AMD EPYC).", "r²SCAN+rVV10 relaxation, perturbation theory with a field and Allen–Feldman sums in our DFT code, 5 runs (100 atoms): 484 to 596 s each on 16 vCPUs (AMD EPYC)."]}